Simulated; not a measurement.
{"material": "amorphous Sc₀.₆Hf₀.₄O₁.₇ on GaN", "family": "amorphous insulators on GaN and silicon carbide", "design": {"channel": "GaN", "host": "Sc", "guest": "Hf", "share": 0.4, "nitrogen": 0}, "what": "one periodic stack of amorphous Sc₀.₆Hf₀.₄O₁.₇ and GaN(0001), with two interfaces", "formula": "Ga120Hf16Sc24H18N120O77", "method": "Quenched from the melt with the learned potential PET-MAD, and partly relaxed in r²SCAN with the channel's inner planes held. The barriers use this stack's line-up, HSE06 edges for the channel, and dielectric-dependent PBE0 edges for the vibrating glass. The channel is two mirrored halves, whose backs are capped with hydrogen and face each other across a gap.", "check_against_measurements": {"summary": "Barriers for holes were compared with 18 photoemission values from three groups, mostly of simple oxides on GaN. A change of insulator within one group's values was 0.63 eV off, against 1.03 eV for predicting no change, but among the metal oxides alone it was hardly better than predicting no change. Barriers for electrons failed the same check (1.6 eV off, no better than no change), and oxynitrides, the interface's own dipole and the other properties are unchecked.", "properties": {"barrier for holes": {"bar": "missed, with an error in a change of 0.63 eV, where 0.5 was allowed and predicting no change gives 1.03", "least_change_taken_as_resolved": "0.65 eV"}}, "failed": {"barrier for electrons": "an error in a change of 1.63 eV, against a bar of 0.50 and 1.60 for predicting no change"}}, "caveats": ["The hybrid's gaps of these glasses can miss those of real films by about 2 eV either way. Silica's is 9.9 eV against a measured 8.9 (Afanas'ev and Stesmans, 2000), and MgO's barriers on GaN are 2.3 eV for holes and 0.1 for electrons, against a measured 1.2 and 2.8 (Supardan and colleagues, 2019)."], "caution": "Some of these results are doubtful; see the notes after them.", "quench_ps": 13.8, "barriers_ev": {"electrons": 1.721, "holes": 1.228}, "r2scan_gap_at_one_k_point_ev": 2.412, "largest_force_left_ev_angstrom": 0.105, "structure_from_learned_potential": {"lattice_angstrom": [[9.567, 5.524, 0.0], [-9.567, 5.524, 0.0], [0.0, 0.0, 44.898]], "sites_fractional": [["Ga", 0.0038, 0.5042, 0.6233], ["Ga", 0.1649, 0.8306, 0.6268], ["Ga", 0.0002, 0.0004, 0.6253], ["Ga", 0.1686, 0.3347, 0.6258], ["Ga", 0.332, 0.6671, 0.6234], ["Ga", 0.3303, 0.1632, 0.6248], ["Ga", 0.4994, 0.5024, 0.6231], ["Ga", 0.6693, 0.8367, 0.6239], ["Ga", 0.5016, 0.0011, 0.6236], ["Ga", 0.6667, 0.3349, 0.6253], ["Ga", 0.8346, 0.6668, 0.6254], ["Ga", 0.836, 0.1699, 0.6254], ["N", 0.1693, 0.6713, 0.6094], ["N", 0.3314, 0.9966, 0.6107], ["N", 0.1658, 0.1673, 0.6111], ["N", 0.3318, 0.4991, 0.6099], ["N", 0.5015, 0.8336, 0.6102], ["N", 0.4977, 0.3325, 0.6109], ["N", 0.6699, 0.6694, 0.6104], ["N", 0.8356, 0.0027, 0.6105], ["N", 0.6703, 0.1709, 0.6105], ["N", 0.8332, 0.5006, 0.6109], ["N", 0.9996, 0.8336, 0.6112], ["N", 0.0022, 0.3351, 0.6108], ["Ga", 0.1673, 0.6682, 0.5666], ["Ga", 0.3325, 0.9989, 0.5673], ["Ga", 0.1666, 0.167, 0.5674], ["Ga", 0.3326, 0.4994, 0.5668], ["Ga", 0.5002, 0.8333, 0.5668], ["Ga", 0.4997, 0.3328, 0.5672], ["Ga", 0.6677, 0.6673, 0.567], ["Ga", 0.834, 0.0006, 0.5671], ["Ga", 0.6677, 0.1677, 0.5672], ["Ga", 0.8331, 0.5001, 0.5672], ["Ga", 0.0002, 0.8334, 0.5676], ["Ga", 0.0004, 0.3333, 0.5673], ["N", 0.0, 0.5, 0.5528], ["N", 0.1667, 0.8333, 0.5528], ["N", 0.0, 0.0, 0.5528], ["N", 0.1667, 0.3333, 0.5528], ["N", 0.3333, 0.6667, 0.5528], ["N", 0.3333, 0.1667, 0.5528], ["N", 0.5, 0.5, 0.5528], ["N", 0.6667, 0.8333, 0.5528], ["N", 0.5, 0.0, 0.5528], ["N", 0.6667, 0.3333, 0.5528], ["N", 0.8333, 0.6667, 0.5528], ["N", 0.8333, 0.1667, 0.5528], ["Ga", 0.0, 0.5, 0.5092], ["Ga", 0.1667, 0.8333, 0.5092], ["Ga", 0.0, 0.0, 0.5092], ["Ga", 0.1667, 0.3333, 0.5092], ["Ga", 0.3333, 0.6667, 0.5092], ["Ga", 0.3333, 0.1667, 0.5092], ["Ga", 0.5, 0.5, 0.5092], ["Ga", 0.6667, 0.8333, 0.5092], ["Ga", 0.5, 0.0, 0.5092], ["Ga", 0.6667, 0.3333, 0.5092], ["Ga", 0.8333, 0.6667, 0.5092], ["Ga", 0.8333, 0.1667, 0.5092], ["N", 0.1667, 0.6667, 0.495], ["N", 0.3333, 1.0, 0.495], ["N", 0.1667, 0.1667, 0.495], ["N", 0.3333, 0.5, 0.495], ["N", 0.5, 0.8333, 0.495], ["N", 0.5, 0.3333, 0.495], ["N", 0.6667, 0.6667, 0.495], ["N", 0.8333, 1.0, 0.495], ["N", 0.6667, 0.1667, 0.495], ["N", 0.8333, 0.5, 0.495], ["N", 0.0, 0.8333, 0.495], ["N", 1.0, 0.3333, 0.495], ["Ga", 0.1667, 0.6667, 0.4514], ["Ga", 0.3333, 1.0, 0.4514], ["Ga", 0.1667, 0.1667, 0.4514], ["Ga", 0.3333, 0.5, 0.4514], ["Ga", 0.5, 0.8333, 0.4514], ["Ga", 0.5, 0.3333, 0.4514], ["Ga", 0.6667, 0.6667, 0.4514], ["Ga", 0.8333, 1.0, 0.4514], ["Ga", 0.6667, 0.1667, 0.4514], ["Ga", 0.8333, 0.5, 0.4514], ["Ga", 0.0, 0.8333, 0.4514], ["Ga", 1.0, 0.3333, 0.4514], ["N", 0.0, 0.5, 0.4371], ["N", 0.1667, 0.8333, 0.4371], ["N", 0.0, 0.0, 0.4371], ["N", 0.1667, 0.3333, 0.4371], ["N", 0.3333, 0.6667, 0.4371], ["N", 0.3333, 0.1667, 0.4371], ["N", 0.5, 0.5, 0.4371], ["N", 0.6667, 0.8333, 0.4371], ["N", 0.5, 0.0, 0.4371], ["N", 0.6667, 0.3333, 0.4371], ["N", 0.8333, 0.6667, 0.4371], ["N", 0.8333, 0.1667, 0.4371], ["Ga", 0.0, 0.5, 0.3935], ["Ga", 0.1667, 0.8333, 0.3935], ["Ga", 0.0, 0.0, 0.3935], ["Ga", 0.1667, 0.3333, 0.3935], ["Ga", 0.3333, 0.6667, 0.3935], ["Ga", 0.3333, 0.1667, 0.3935], ["Ga", 0.5, 0.5, 0.3935], ["Ga", 0.6667, 0.8333, 0.3935], ["Ga", 0.5, 0.0, 0.3935], ["Ga", 0.6667, 0.3333, 0.3935], ["Ga", 0.8333, 0.6667, 0.3935], ["Ga", 0.8333, 0.1667, 0.3935], ["N", 0.1667, 0.6667, 0.3793], ["N", 0.3333, 1.0, 0.3793], ["N", 0.1667, 0.1667, 0.3793], ["N", 0.3333, 0.5, 0.3793], ["N", 0.5, 0.8333, 0.3793], ["N", 0.5, 0.3333, 0.3793], ["N", 0.6667, 0.6667, 0.3793], ["N", 0.8333, 1.0, 0.3793], ["N", 0.6667, 0.1667, 0.3793], ["N", 0.8333, 0.5, 0.3793], ["N", 0.0, 0.8333, 0.3793], ["N", 1.0, 0.3333, 0.3793], ["H", 0.3333, 1.0, 0.3566], ["H", 0.1667, 0.1667, 0.3566], ["H", 0.3333, 0.5, 0.3566], ["H", 0.5, 0.8333, 0.3566], ["H", 0.6667, 0.6667, 0.3566], ["H", 0.6667, 0.1667, 0.3566], ["H", 0.8333, 0.5, 0.3566], ["H", 0.0, 0.8333, 0.3566], ["H", 1.0, 0.3333, 0.3566], ["Ga", 0.0051, 0.494, 0.9998], ["Ga", 0.1675, 0.8326, 0.0071], ["Ga", 0.0026, 0.0014, 0.9992], ["Ga", 0.1692, 0.3322, 0.9995], ["Ga", 0.3391, 0.6678, 0.9977], ["Ga", 0.3362, 0.1686, 0.9982], ["Ga", 0.4998, 0.4987, 0.9978], ["Ga", 0.6699, 0.8337, 0.9995], ["Ga", 0.5043, 0.0011, 0.0005], ["Ga", 0.6714, 0.3357, 0.0001], ["Ga", 0.8404, 0.6661, 0.9974], ["Ga", 0.8353, 0.1674, 0.0022], ["N", 0.1708, 0.6659, 0.0133], ["N", 0.3356, 0.0012, 0.0137], ["N", 0.1705, 0.1661, 0.0138], ["N", 0.3343, 0.5, 0.0137], ["N", 0.5034, 0.8342, 0.0141], ["N", 0.5031, 0.3347, 0.0135], ["N", 0.6707, 0.6651, 0.0121], ["N", 0.8346, 0.9986, 0.0147], ["N", 0.6684, 0.1691, 0.0151], ["N", 0.8396, 0.5013, 0.0137], ["N", 0.0006, 0.8323, 0.0147], ["N", 0.0047, 0.3307, 0.0155], ["Ga", 0.1675, 0.6647, 0.0581], ["Ga", 0.3354, 0.0024, 0.0583], ["Ga", 0.1672, 0.1668, 0.0573], ["Ga", 0.3336, 0.4998, 0.0571], ["Ga", 0.5006, 0.8331, 0.0575], ["Ga", 0.5006, 0.3342, 0.0572], ["Ga", 0.667, 0.6661, 0.0566], ["Ga", 0.8333, 0.9994, 0.0578], ["Ga", 0.6672, 0.1676, 0.0582], ["Ga", 0.8341, 0.5005, 0.0572], ["Ga", 0.998, 0.833, 0.0584], ["Ga", 0.001, 0.3329, 0.0583], ["N", 0.0, 0.5, 0.0721], ["N", 0.1667, 0.8333, 0.0721], ["N", 0.0, 0.0, 0.0721], ["N", 0.1667, 0.3333, 0.0721], ["N", 0.3333, 0.6667, 0.0721], ["N", 0.3333, 0.1667, 0.0721], ["N", 0.5, 0.5, 0.0721], ["N", 0.6667, 0.8333, 0.0721], ["N", 0.5, 0.0, 0.0721], ["N", 0.6667, 0.3333, 0.0721], ["N", 0.8333, 0.6667, 0.0721], ["N", 0.8333, 0.1667, 0.0721], ["Ga", 0.0, 0.5, 0.1157], ["Ga", 0.1667, 0.8333, 0.1157], ["Ga", 0.0, 0.0, 0.1157], ["Ga", 0.1667, 0.3333, 0.1157], ["Ga", 0.3333, 0.6667, 0.1157], ["Ga", 0.3333, 0.1667, 0.1157], ["Ga", 0.5, 0.5, 0.1157], ["Ga", 0.6667, 0.8333, 0.1157], ["Ga", 0.5, 0.0, 0.1157], ["Ga", 0.6667, 0.3333, 0.1157], ["Ga", 0.8333, 0.6667, 0.1157], ["Ga", 0.8333, 0.1667, 0.1157], ["N", 0.1667, 0.6667, 0.1299], ["N", 0.3333, 1.0, 0.1299], ["N", 0.1667, 0.1667, 0.1299], ["N", 0.3333, 0.5, 0.1299], ["N", 0.5, 0.8333, 0.1299], ["N", 0.5, 0.3333, 0.1299], ["N", 0.6667, 0.6667, 0.1299], ["N", 0.8333, 1.0, 0.1299], ["N", 0.6667, 0.1667, 0.1299], ["N", 0.8333, 0.5, 0.1299], ["N", 0.0, 0.8333, 0.1299], ["N", 1.0, 0.3333, 0.1299], ["Ga", 0.1667, 0.6667, 0.1735], ["Ga", 0.3333, 1.0, 0.1735], ["Ga", 0.1667, 0.1667, 0.1735], ["Ga", 0.3333, 0.5, 0.1735], ["Ga", 0.5, 0.8333, 0.1735], ["Ga", 0.5, 0.3333, 0.1735], ["Ga", 0.6667, 0.6667, 0.1735], ["Ga", 0.8333, 1.0, 0.1735], ["Ga", 0.6667, 0.1667, 0.1735], ["Ga", 0.8333, 0.5, 0.1735], ["Ga", 0.0, 0.8333, 0.1735], ["Ga", 1.0, 0.3333, 0.1735], ["N", 0.0, 0.5, 0.1878], ["N", 0.1667, 0.8333, 0.1878], ["N", 0.0, 0.0, 0.1878], ["N", 0.1667, 0.3333, 0.1878], ["N", 0.3333, 0.6667, 0.1878], ["N", 0.3333, 0.1667, 0.1878], ["N", 0.5, 0.5, 0.1878], ["N", 0.6667, 0.8333, 0.1878], ["N", 0.5, 0.0, 0.1878], ["N", 0.6667, 0.3333, 0.1878], ["N", 0.8333, 0.6667, 0.1878], ["N", 0.8333, 0.1667, 0.1878], ["Ga", 0.0, 0.5, 0.2314], ["Ga", 0.1667, 0.8333, 0.2314], ["Ga", 0.0, 0.0, 0.2314], ["Ga", 0.1667, 0.3333, 0.2314], ["Ga", 0.3333, 0.6667, 0.2314], ["Ga", 0.3333, 0.1667, 0.2314], ["Ga", 0.5, 0.5, 0.2314], ["Ga", 0.6667, 0.8333, 0.2314], ["Ga", 0.5, 0.0, 0.2314], ["Ga", 0.6667, 0.3333, 0.2314], ["Ga", 0.8333, 0.6667, 0.2314], ["Ga", 0.8333, 0.1667, 0.2314], ["N", 0.1667, 0.6667, 0.2456], ["N", 0.3333, 1.0, 0.2456], ["N", 0.1667, 0.1667, 0.2456], ["N", 0.3333, 0.5, 0.2456], ["N", 0.5, 0.8333, 0.2456], ["N", 0.5, 0.3333, 0.2456], ["N", 0.6667, 0.6667, 0.2456], ["N", 0.8333, 1.0, 0.2456], ["N", 0.6667, 0.1667, 0.2456], ["N", 0.8333, 0.5, 0.2456], ["N", 0.0, 0.8333, 0.2456], ["N", 1.0, 0.3333, 0.2456], ["H", 0.3333, 1.0, 0.2684], ["H", 0.1667, 0.1667, 0.2684], ["H", 0.3333, 0.5, 0.2684], ["H", 0.5, 0.8333, 0.2684], ["H", 0.6667, 0.6667, 0.2684], ["H", 0.6667, 0.1667, 0.2684], ["H", 0.8333, 0.5, 0.2684], ["H", 0.0, 0.8333, 0.2684], ["H", 1.0, 0.3333, 0.2684], ["O", 0.8538, 0.0057, 0.7179], ["O", 0.4963, 0.8365, 0.8379], ["Sc", 0.0527, 0.4857, 0.7509], ["O", 0.8565, 0.3424, 0.7666], ["Sc", 0.8642, 0.4891, 0.9385], ["O", 0.1068, 0.3455, 0.7247], ["O", 0.9846, 0.791, 0.8334], ["Hf", 0.8413, 0.3653, 0.8668], ["O", 0.6471, 0.3454, 0.6665], ["O", 0.5822, 0.257, 0.7642], ["Sc", 0.6124, 0.51, 0.8889], ["O", 0.6569, 0.6778, 0.7111], ["O", 0.3971, 0.4984, 0.9015], ["O", 0.9504, 0.4525, 0.7129], ["Sc", 0.8983, 0.1709, 0.819], ["O", 0.989, 0.1666, 0.7784], ["O", 0.3237, 0.3172, 0.7631], ["O", 0.9003, 0.3606, 0.8214], ["O", 0.8285, 0.171, 0.8614], ["Hf", 0.6398, 0.4993, 0.6911], ["Hf", 0.4475, 0.9625, 0.8099], ["O", 0.9317, 0.374, 0.9069], ["O", 0.3979, 0.1302, 0.8142], ["Sc", 0.3257, 0.3245, 0.9331], ["Sc", 0.5769, 0.5034, 0.8197], ["O", 0.8636, 0.8355, 0.7793], ["Hf", 0.8034, 0.8114, 0.8266], ["O", 0.6703, 0.8337, 0.957], ["O", 0.142, 0.1266, 0.7193], ["Sc", 0.1618, 0.5028, 0.69], ["O", 0.807, 0.5187, 0.8956], ["O", 0.8697, 0.6673, 0.9562], ["O", 0.8642, 0.0608, 0.9128], ["O", 0.1564, 0.044, 0.7794], ["Sc", 0.3726, 0.1506, 0.7669], ["O", 0.6836, 0.3465, 0.958], ["O", 0.9907, 0.9781, 0.9598], ["Hf", 0.497, 0.6889, 0.69], ["O", 0.4761, 0.2803, 0.9032], ["O", 0.1312, 0.8159, 0.6677], ["Sc", 0.675, 0.0223, 0.6906], ["O", 0.9816, 0.8296, 0.7212], ["O", 0.9547, 0.8766, 0.8935], ["O", 0.1088, 0.2899, 0.8341], ["Sc", 0.9807, 0.0598, 0.8771], ["O", 0.4258, 0.7936, 0.7783], ["Hf", 0.9908, 0.2638, 0.9317], ["O", 0.9736, 0.0185, 0.8298], ["O", 0.5108, 0.8519, 0.714], ["Sc", 0.8561, 0.6565, 0.7625], ["O", 0.642, 0.1532, 0.713], ["Sc", 0.3084, 0.7816, 0.8679], ["Sc", 0.0763, 0.6001, 0.8141], ["Hf", 0.9891, 0.0115, 0.755], ["O", 0.7208, 0.6276, 0.8516], ["O", 0.6735, 0.6749, 0.9132], ["O", 0.1633, 0.3346, 0.6678], ["Sc", 0.6721, 0.0095, 0.937], ["O", 0.1538, 0.7751, 0.8894], ["O", 0.3676, 0.4612, 0.8145], ["Hf", 0.9643, 0.711, 0.8753], ["O", 0.3594, 0.1858, 0.9572], ["O", 0.9894, 0.5587, 0.8546], ["O", 0.3153, 0.1313, 0.6653], ["Sc", 0.1434, 0.9892, 0.8226], ["O", 0.3345, 0.0023, 0.7167], ["O", 0.5261, 0.0229, 0.6638], ["O", 0.3558, 0.5386, 0.7157], ["O", 0.2841, 0.5879, 0.8531], ["Hf", 0.4318, 0.1882, 0.8607], ["O", 0.5218, 0.025, 0.9599], ["Hf", 0.2966, 0.3378, 0.7212], ["O", 0.186, 0.5205, 0.7892], ["Sc", 0.8546, 0.8361, 0.9342], ["O", 0.9991, 0.9982, 0.6674], ["O", 0.6528, 0.3182, 0.8454], ["O", 0.2249, 0.1045, 0.8599], ["O", 0.4723, 0.4923, 0.9568], ["O", 0.3652, 0.6792, 0.9579], ["Hf", 0.3549, 0.8436, 0.7378], ["O", 0.3541, 0.9643, 0.7715], ["Hf", 0.6345, 0.992, 0.8704], ["O", 0.8276, 0.6564, 0.668], ["Hf", 0.4981, 0.6694, 0.9304], ["O", 0.4542, 0.3888, 0.8555], ["O", 0.0342, 0.5361, 0.663], ["Sc", 0.0037, 0.1705, 0.6917], ["O", 0.1378, 0.2649, 0.8972], ["Sc", 0.7521, 0.3343, 0.7311], ["O", 0.7261, 0.5074, 0.7932], ["O", 0.5312, 0.8435, 0.903], ["Hf", 0.2718, 0.4023, 0.8622], ["Hf", 0.4043, 0.6622, 0.8112], ["O", 0.6382, 0.1268, 0.9054], ["O", 0.1627, 0.3135, 0.9577], ["Sc", 0.53, 0.1863, 0.9361], ["Sc", 0.487, 0.1548, 0.6883], ["O", 0.6026, 0.6916, 0.8081], ["O", 0.4514, 0.0099, 0.8599], ["O", 0.3315, 0.6527, 0.6642], ["O", 0.5127, 0.5337, 0.6638], ["Sc", 0.1663, 0.9815, 0.6921], ["O", 0.8319, 0.1645, 0.9612], ["O", 0.8473, 0.1603, 0.6666], ["O", 0.0033, 0.4612, 0.9599], ["O", 0.014, 0.6315, 0.7745], ["Sc", 0.1877, 0.3353, 0.7917], ["Sc", 0.8348, 0.836, 0.6933], ["O", 0.6611, 0.0999, 0.8089], ["O", 0.78, 0.5339, 0.7248], ["O", 0.4741, 0.3298, 0.7108], ["O", 0.2454, 0.7951, 0.8252], ["Sc", 0.9891, 0.6419, 0.6937], ["Hf", 0.7125, 0.3072, 0.7992], ["O", 0.6732, 0.8471, 0.6659], ["O", 0.7523, 0.9088, 0.857], ["O", 0.186, 0.6716, 0.7226]]}, "structure_after_r2scan": {"lattice_angstrom": [[9.567, 5.524, 0.0], [-9.567, 5.524, 0.0], [0.0, 0.0, 44.898]], "sites_fractional": [["Ga", 0.0011, 0.504, 0.6237], ["Ga", 0.1619, 0.8302, 0.6273], ["Ga", 0.9977, 0.0002, 0.6256], ["Ga", 0.1661, 0.3346, 0.6262], ["Ga", 0.3293, 0.667, 0.6235], ["Ga", 0.3273, 0.1626, 0.6252], ["Ga", 0.4962, 0.5021, 0.6233], ["Ga", 0.6664, 0.8367, 0.6241], ["Ga", 0.4989, 0.0011, 0.624], ["Ga", 0.6641, 0.3347, 0.6255], ["Ga", 0.8319, 0.6667, 0.6255], ["Ga", 0.8334, 0.1693, 0.6255], ["N", 0.1666, 0.6712, 0.6097], ["N", 0.3287, 0.9964, 0.611], ["N", 0.1634, 0.1672, 0.6113], ["N", 0.3292, 0.4992, 0.6101], ["N", 0.4989, 0.8337, 0.6104], ["N", 0.4951, 0.3324, 0.6111], ["N", 0.6671, 0.6691, 0.6106], ["N", 0.8332, 0.0023, 0.6107], ["N", 0.6679, 0.1707, 0.6108], ["N", 0.8308, 0.5006, 0.611], ["N", 0.9974, 0.8336, 0.6114], ["N", 0.0001, 0.3351, 0.6111], ["Ga", 0.1669, 0.6682, 0.5669], ["Ga", 0.332, 0.9987, 0.5676], ["Ga", 0.1662, 0.167, 0.5676], ["Ga", 0.3322, 0.4994, 0.5669], ["Ga", 0.4999, 0.8334, 0.567], ["Ga", 0.4992, 0.3327, 0.5674], ["Ga", 0.6674, 0.6674, 0.5671], ["Ga", 0.8338, 0.0006, 0.5673], ["Ga", 0.6674, 0.1677, 0.5673], ["Ga", 0.8328, 0.5001, 0.5674], ["Ga", 0.0, 0.8334, 0.5677], ["Ga", 0.0002, 0.3334, 0.5675], ["N", 0.0, 0.5, 0.5528], ["N", 0.1667, 0.8333, 0.5528], ["N", 0.0, 0.0, 0.5528], ["N", 0.1667, 0.3333, 0.5528], ["N", 0.3333, 0.6667, 0.5528], ["N", 0.3333, 0.1667, 0.5528], ["N", 0.5, 0.5, 0.5528], ["N", 0.6667, 0.8333, 0.5528], ["N", 0.5, 0.0, 0.5528], ["N", 0.6667, 0.3333, 0.5528], ["N", 0.8333, 0.6667, 0.5528], ["N", 0.8333, 0.1667, 0.5528], ["Ga", 0.0, 0.5, 0.5092], ["Ga", 0.1667, 0.8333, 0.5092], ["Ga", 0.0, 0.0, 0.5092], ["Ga", 0.1667, 0.3333, 0.5092], ["Ga", 0.3333, 0.6667, 0.5092], ["Ga", 0.3333, 0.1667, 0.5092], ["Ga", 0.5, 0.5, 0.5092], ["Ga", 0.6667, 0.8333, 0.5092], ["Ga", 0.5, 0.0, 0.5092], ["Ga", 0.6667, 0.3333, 0.5092], ["Ga", 0.8333, 0.6667, 0.5092], ["Ga", 0.8333, 0.1667, 0.5092], ["N", 0.1667, 0.6667, 0.495], ["N", 0.3333, 1.0, 0.495], ["N", 0.1667, 0.1667, 0.495], ["N", 0.3333, 0.5, 0.495], ["N", 0.5, 0.8333, 0.495], ["N", 0.5, 0.3333, 0.495], ["N", 0.6667, 0.6667, 0.495], ["N", 0.8333, 1.0, 0.495], ["N", 0.6667, 0.1667, 0.495], ["N", 0.8333, 0.5, 0.495], ["N", 0.0, 0.8333, 0.495], ["N", 1.0, 0.3333, 0.495], ["Ga", 0.1667, 0.6667, 0.4514], ["Ga", 0.3333, 1.0, 0.4514], ["Ga", 0.1667, 0.1667, 0.4514], ["Ga", 0.3333, 0.5, 0.4514], ["Ga", 0.5, 0.8333, 0.4514], ["Ga", 0.5, 0.3333, 0.4514], ["Ga", 0.6667, 0.6667, 0.4514], ["Ga", 0.8333, 1.0, 0.4514], ["Ga", 0.6667, 0.1667, 0.4514], ["Ga", 0.8333, 0.5, 0.4514], ["Ga", 0.0, 0.8333, 0.4514], ["Ga", 1.0, 0.3333, 0.4514], ["N", 0.0, 0.5, 0.4371], ["N", 0.1667, 0.8333, 0.4371], ["N", 0.0, 0.0, 0.4371], ["N", 0.1667, 0.3333, 0.4371], ["N", 0.3333, 0.6667, 0.4371], ["N", 0.3333, 0.1667, 0.4371], ["N", 0.5, 0.5, 0.4371], ["N", 0.6667, 0.8333, 0.4371], ["N", 0.5, 0.0, 0.4371], ["N", 0.6667, 0.3333, 0.4371], ["N", 0.8333, 0.6667, 0.4371], ["N", 0.8333, 0.1667, 0.4371], ["Ga", 0.0, 0.5, 0.3935], ["Ga", 0.1667, 0.8333, 0.3935], ["Ga", 0.0, 0.0, 0.3935], ["Ga", 0.1667, 0.3333, 0.3935], ["Ga", 0.3333, 0.6667, 0.3935], ["Ga", 0.3333, 0.1667, 0.3935], ["Ga", 0.5, 0.5, 0.3935], ["Ga", 0.6667, 0.8333, 0.3935], ["Ga", 0.5, 0.0, 0.3935], ["Ga", 0.6667, 0.3333, 0.3935], ["Ga", 0.8333, 0.6667, 0.3935], ["Ga", 0.8333, 0.1667, 0.3935], ["N", 0.1667, 0.6667, 0.3793], ["N", 0.3333, 1.0, 0.3793], ["N", 0.1667, 0.1667, 0.3793], ["N", 0.3333, 0.5, 0.3793], ["N", 0.5, 0.8333, 0.3793], ["N", 0.5, 0.3333, 0.3793], ["N", 0.6667, 0.6667, 0.3793], ["N", 0.8333, 1.0, 0.3793], ["N", 0.6667, 0.1667, 0.3793], ["N", 0.8333, 0.5, 0.3793], ["N", 0.0, 0.8333, 0.3793], ["N", 1.0, 0.3333, 0.3793], ["H", 0.3333, 1.0, 0.3566], ["H", 0.1667, 0.1667, 0.3566], ["H", 0.3333, 0.5, 0.3566], ["H", 0.5, 0.8333, 0.3566], ["H", 0.6667, 0.6667, 0.3566], ["H", 0.6667, 0.1667, 0.3566], ["H", 0.8333, 0.5, 0.3566], ["H", 0.0, 0.8333, 0.3566], ["H", 1.0, 0.3333, 0.3566], ["Ga", 0.0032, 0.4925, 0.9997], ["Ga", 0.1665, 0.8317, 0.0068], ["Ga", 0.001, 0.0004, 0.9993], ["Ga", 0.1679, 0.3314, 0.9996], ["Ga", 0.3377, 0.6664, 0.9977], ["Ga", 0.335, 0.1678, 0.9987], ["Ga", 0.4985, 0.498, 0.9982], ["Ga", 0.6685, 0.8329, 0.9994], ["Ga", 0.503, 0.0002, 0.0006], ["Ga", 0.6695, 0.3341, 0.9999], ["Ga", 0.8391, 0.6655, 0.9977], ["Ga", 0.8336, 0.1662, 0.0023], ["N", 0.1692, 0.6647, 0.0133], ["N", 0.3344, 0.0003, 0.0139], ["N", 0.1692, 0.1654, 0.0139], ["N", 0.3333, 0.4992, 0.0139], ["N", 0.502, 0.8331, 0.0141], ["N", 0.5023, 0.3342, 0.0137], ["N", 0.6697, 0.6648, 0.0122], ["N", 0.833, 0.9977, 0.0148], ["N", 0.6671, 0.1683, 0.0153], ["N", 0.838, 0.5, 0.0136], ["N", 0.0, 0.8316, 0.0148], ["N", 0.0033, 0.3298, 0.0155], ["Ga", 0.1673, 0.6645, 0.0579], ["Ga", 0.3351, 0.0021, 0.0582], ["Ga", 0.167, 0.1668, 0.0573], ["Ga", 0.3334, 0.4997, 0.0571], ["Ga", 0.5005, 0.833, 0.0574], ["Ga", 0.5006, 0.3342, 0.0572], ["Ga", 0.6668, 0.6661, 0.0566], ["Ga", 0.8329, 0.9993, 0.0578], ["Ga", 0.667, 0.1675, 0.0581], ["Ga", 0.8338, 0.5002, 0.0572], ["Ga", 0.9979, 0.833, 0.0583], ["Ga", 0.0009, 0.3327, 0.0582], ["N", 0.0, 0.5, 0.0721], ["N", 0.1667, 0.8333, 0.0721], ["N", 0.0, 0.0, 0.0721], ["N", 0.1667, 0.3333, 0.0721], ["N", 0.3333, 0.6667, 0.0721], ["N", 0.3333, 0.1667, 0.0721], ["N", 0.5, 0.5, 0.0721], ["N", 0.6667, 0.8333, 0.0721], ["N", 0.5, 0.0, 0.0721], ["N", 0.6667, 0.3333, 0.0721], ["N", 0.8333, 0.6667, 0.0721], ["N", 0.8333, 0.1667, 0.0721], ["Ga", 0.0, 0.5, 0.1157], ["Ga", 0.1667, 0.8333, 0.1157], ["Ga", 0.0, 0.0, 0.1157], ["Ga", 0.1667, 0.3333, 0.1157], ["Ga", 0.3333, 0.6667, 0.1157], ["Ga", 0.3333, 0.1667, 0.1157], ["Ga", 0.5, 0.5, 0.1157], ["Ga", 0.6667, 0.8333, 0.1157], ["Ga", 0.5, 0.0, 0.1157], ["Ga", 0.6667, 0.3333, 0.1157], ["Ga", 0.8333, 0.6667, 0.1157], ["Ga", 0.8333, 0.1667, 0.1157], ["N", 0.1667, 0.6667, 0.1299], ["N", 0.3333, 1.0, 0.1299], ["N", 0.1667, 0.1667, 0.1299], ["N", 0.3333, 0.5, 0.1299], ["N", 0.5, 0.8333, 0.1299], ["N", 0.5, 0.3333, 0.1299], ["N", 0.6667, 0.6667, 0.1299], ["N", 0.8333, 1.0, 0.1299], ["N", 0.6667, 0.1667, 0.1299], ["N", 0.8333, 0.5, 0.1299], ["N", 0.0, 0.8333, 0.1299], ["N", 1.0, 0.3333, 0.1299], ["Ga", 0.1667, 0.6667, 0.1735], ["Ga", 0.3333, 1.0, 0.1735], ["Ga", 0.1667, 0.1667, 0.1735], ["Ga", 0.3333, 0.5, 0.1735], ["Ga", 0.5, 0.8333, 0.1735], ["Ga", 0.5, 0.3333, 0.1735], ["Ga", 0.6667, 0.6667, 0.1735], ["Ga", 0.8333, 1.0, 0.1735], ["Ga", 0.6667, 0.1667, 0.1735], ["Ga", 0.8333, 0.5, 0.1735], ["Ga", 0.0, 0.8333, 0.1735], ["Ga", 1.0, 0.3333, 0.1735], ["N", 0.0, 0.5, 0.1878], ["N", 0.1667, 0.8333, 0.1878], ["N", 0.0, 0.0, 0.1878], ["N", 0.1667, 0.3333, 0.1878], ["N", 0.3333, 0.6667, 0.1878], ["N", 0.3333, 0.1667, 0.1878], ["N", 0.5, 0.5, 0.1878], ["N", 0.6667, 0.8333, 0.1878], ["N", 0.5, 0.0, 0.1878], ["N", 0.6667, 0.3333, 0.1878], ["N", 0.8333, 0.6667, 0.1878], ["N", 0.8333, 0.1667, 0.1878], ["Ga", 0.0, 0.5, 0.2314], ["Ga", 0.1667, 0.8333, 0.2314], ["Ga", 0.0, 0.0, 0.2314], ["Ga", 0.1667, 0.3333, 0.2314], ["Ga", 0.3333, 0.6667, 0.2314], ["Ga", 0.3333, 0.1667, 0.2314], ["Ga", 0.5, 0.5, 0.2314], ["Ga", 0.6667, 0.8333, 0.2314], ["Ga", 0.5, 0.0, 0.2314], ["Ga", 0.6667, 0.3333, 0.2314], ["Ga", 0.8333, 0.6667, 0.2314], ["Ga", 0.8333, 0.1667, 0.2314], ["N", 0.1667, 0.6667, 0.2456], ["N", 0.3333, 1.0, 0.2456], ["N", 0.1667, 0.1667, 0.2456], ["N", 0.3333, 0.5, 0.2456], ["N", 0.5, 0.8333, 0.2456], ["N", 0.5, 0.3333, 0.2456], ["N", 0.6667, 0.6667, 0.2456], ["N", 0.8333, 1.0, 0.2456], ["N", 0.6667, 0.1667, 0.2456], ["N", 0.8333, 0.5, 0.2456], ["N", 0.0, 0.8333, 0.2456], ["N", 1.0, 0.3333, 0.2456], ["H", 0.3333, 1.0, 0.2684], ["H", 0.1667, 0.1667, 0.2684], ["H", 0.3333, 0.5, 0.2684], ["H", 0.5, 0.8333, 0.2684], ["H", 0.6667, 0.6667, 0.2684], ["H", 0.6667, 0.1667, 0.2684], ["H", 0.8333, 0.5, 0.2684], ["H", 0.0, 0.8333, 0.2684], ["H", 1.0, 0.3333, 0.2684], ["O", 0.8466, 0.0065, 0.718], ["O", 0.4921, 0.838, 0.8387], ["Sc", 0.0398, 0.4788, 0.751], ["O", 0.8432, 0.3369, 0.7671], ["Sc", 0.8585, 0.4878, 0.9384], ["O", 0.1017, 0.3479, 0.7247], ["O", 0.9867, 0.8013, 0.8338], ["Hf", 0.8341, 0.3647, 0.867], ["O", 0.6413, 0.3461, 0.6665], ["O", 0.5671, 0.2465, 0.7653], ["Sc", 0.6084, 0.5084, 0.8887], ["O", 0.6503, 0.6792, 0.711], ["O", 0.3914, 0.4911, 0.9023], ["O", 0.9378, 0.4497, 0.7135], ["Sc", 0.8988, 0.1776, 0.8186], ["O", 0.9809, 0.1696, 0.7776], ["O", 0.3208, 0.3178, 0.7617], ["O", 0.8908, 0.3617, 0.8217], ["O", 0.8241, 0.1693, 0.8613], ["Hf", 0.6334, 0.5005, 0.6908], ["Hf", 0.4331, 0.9585, 0.8109], ["O", 0.9194, 0.3705, 0.9074], ["O", 0.3813, 0.1227, 0.8152], ["Sc", 0.3244, 0.3241, 0.9339], ["Sc", 0.5683, 0.507, 0.8191], ["O", 0.8572, 0.8373, 0.7801], ["Hf", 0.794, 0.8118, 0.8276], ["O", 0.6642, 0.8312, 0.9571], ["O", 0.1344, 0.1275, 0.7195], ["Sc", 0.157, 0.5042, 0.6903], ["O", 0.8016, 0.5195, 0.8959], ["O", 0.8659, 0.666, 0.9567], ["O", 0.8565, 0.0604, 0.9138], ["O", 0.1476, 0.0545, 0.7798], ["Sc", 0.3572, 0.1393, 0.7643], ["O", 0.6792, 0.3429, 0.9581], ["O", 0.9848, 0.9756, 0.9601], ["Hf", 0.49, 0.6911, 0.6906], ["O", 0.4693, 0.2771, 0.9034], ["O", 0.126, 0.8162, 0.6682], ["Sc", 0.6684, 0.0229, 0.6914], ["O", 0.9747, 0.8319, 0.7214], ["O", 0.9492, 0.8772, 0.8938], ["O", 0.1048, 0.2928, 0.8327], ["Sc", 0.9655, 0.0594, 0.8779], ["O", 0.4231, 0.7961, 0.7782], ["Hf", 0.9867, 0.2666, 0.9321], ["O", 0.9592, 0.0219, 0.8302], ["O", 0.5009, 0.8524, 0.7145], ["Sc", 0.8444, 0.6553, 0.7629], ["O", 0.6351, 0.1543, 0.7134], ["Sc", 0.306, 0.7735, 0.8697], ["Sc", 0.0615, 0.5915, 0.8137], ["Hf", 0.9778, 0.0116, 0.755], ["O", 0.7194, 0.6277, 0.8513], ["O", 0.6675, 0.6723, 0.9135], ["O", 0.159, 0.3347, 0.6681], ["Sc", 0.6679, 0.0076, 0.937], ["O", 0.1507, 0.7778, 0.8889], ["O", 0.3619, 0.4635, 0.8136], ["Hf", 0.962, 0.7144, 0.8748], ["O", 0.3569, 0.1841, 0.9579], ["O", 0.9834, 0.5584, 0.8552], ["O", 0.308, 0.1302, 0.6657], ["Sc", 0.1341, 0.0048, 0.823], ["O", 0.3295, 0.0095, 0.7193], ["O", 0.5194, 0.0231, 0.6642], ["O", 0.3494, 0.5383, 0.7155], ["O", 0.2853, 0.5818, 0.8557], ["Hf", 0.4239, 0.187, 0.8607], ["O", 0.5182, 0.0231, 0.9602], ["Hf", 0.292, 0.3377, 0.7201], ["O", 0.1747, 0.5169, 0.7889], ["Sc", 0.8493, 0.8333, 0.9344], ["O", 0.9938, 0.9982, 0.6677], ["O", 0.644, 0.3131, 0.8466], ["O", 0.2189, 0.1244, 0.8601], ["O", 0.4702, 0.491, 0.9574], ["O", 0.3584, 0.6743, 0.9579], ["Hf", 0.3445, 0.8408, 0.7392], ["O", 0.3256, 0.9495, 0.7736], ["Hf", 0.6269, 0.9908, 0.8699], ["O", 0.8214, 0.6573, 0.6681], ["Hf", 0.4914, 0.6664, 0.93], ["O", 0.452, 0.3905, 0.8551], ["O", 0.0266, 0.5346, 0.6635], ["Sc", 0.9975, 0.1715, 0.6919], ["O", 0.1238, 0.266, 0.8971], ["Sc", 0.7388, 0.3345, 0.7321], ["O", 0.7139, 0.5032, 0.7929], ["O", 0.5194, 0.8378, 0.9027], ["Hf", 0.2649, 0.3929, 0.8624], ["Hf", 0.3907, 0.663, 0.8121], ["O", 0.6294, 0.1217, 0.9053], ["O", 0.159, 0.3122, 0.9581], ["Sc", 0.5235, 0.182, 0.9361], ["Sc", 0.4811, 0.1559, 0.6884], ["O", 0.5954, 0.696, 0.8095], ["O", 0.4345, 0.0034, 0.8606], ["O", 0.3255, 0.6542, 0.6643], ["O", 0.5047, 0.5335, 0.664], ["Sc", 0.1586, 0.9807, 0.6928], ["O", 0.8271, 0.1627, 0.9616], ["O", 0.8411, 0.1587, 0.6667], ["O", 0.9987, 0.4584, 0.9598], ["O", 0.9996, 0.6261, 0.7744], ["Sc", 0.1858, 0.3361, 0.7903], ["Sc", 0.8277, 0.836, 0.6932], ["O", 0.6458, 0.0972, 0.8105], ["O", 0.7715, 0.5352, 0.7249], ["O", 0.4708, 0.3298, 0.7108], ["O", 0.2459, 0.7683, 0.825], ["Sc", 0.9809, 0.6402, 0.6943], ["Hf", 0.7001, 0.3021, 0.7996], ["O", 0.6665, 0.8476, 0.6661], ["O", 0.7435, 0.9031, 0.8596], ["O", 0.1774, 0.6705, 0.7231]]}, "definitions": "The barrier for holes is the channel's valence edge less the insulator's, and that for electrons is the insulator's conduction edge less the channel's. By our own rule, the glass's valence edge passes over one filled level for every 20 anions, which in oxides usually puts it 0.2 to 0.7 eV under the highest, and with nitrogen can put it further. Its conduction edge passes over up to as many empty levels that are spread over fewer than ten atoms.", "notes_on_the_results": {"known_limit": "Against 12 measured cases on GaN and SiC, ten of this method's conduction edges were within about 0.8 eV, as often high as low. MgO's was about 3 eV too low, and that of an oxide of Al and Ti 1.5 eV too high. So a change in the barrier for electrons between insulators was no better than predicting none. "}, "run_times": ["r²SCAN and HSE06 on the channel's crystal (4 atoms): 11 s on 16 vCPUs (Intel Xeon).", "melt, quench and vibrations of the glass with PET-MAD, 6 runs (108 atoms): 1,511 to 1,806 s each on 4 vCPUs (AMD EPYC).", "r²SCAN relaxation of the glass in the DFT code, 6 runs (108 atoms): 99 to 429 s each on 16 vCPUs (AMD EPYC).", "levels of the glass in the DFT code, once with HSE06 and twice with dielectric-dependent PBE0, 6 runs (108 atoms): 391 to 631 s each on 16 vCPUs (AMD EPYC).", "melt and quench of the insulator on the channel with PET-MAD, 10 runs (285 atoms): 765 to 2,555 s each on 16 vCPUs (AMD EPYC, Intel Xeon).", "r²SCAN relaxation of the stack in the DFT code, 10 runs (375 atoms): 381 to 980 s each on 16 vCPUs (AMD EPYC, Intel Xeon)."]}